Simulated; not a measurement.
{"formula": "ZrOs", "space_group": "Pm-3m", "property": "phonon-limited electrical resistivity", "method": {"name": "Harmonic phonons and their coupling to the electrons by linear response in r²SCAN, without spin–orbit coupling, and then the Boltzmann equation, whose result our own script scales to the converged plasma energy", "program": "dft", "known_error": "In our tests it gave 0.35 to 1.6 times the measured resistivities of 37 compounds, and typically 0.85 times."}, "notes": ["The mesh of phonons stands for a supercell 14 Å wide. The electrons' smearing of 0.4 eV, with which the phonons were calculated, can hide a weak charge-density wave. For the sums over the Fermi surface, the phonons and their coupling were interpolated onto a much denser mesh.", "The wire is a square one along an edge of the cubic cell, whose walls scatter every electron diffusely. Wires in other directions may differ: in our two tests on cubic metals, they gave up to 7% more in NiAl, and about twice as much in ReO₃.", "Spin–orbit coupling is left out, which may matter with Os.", "In our tests on 20 superconductors, λ in r²SCAN was typically 1.5 times the value inferred from experiment."], "values": {"resistivity_300K_microohm_cm": 4.1, "resistivity_rise_300K_percent_per_K": 0.37, "resistivity_77K_microohm_cm": 0.54, "resistivity_of_8nm_wire_along_best_of_three_axes_300K_microohm_cm": 25, "current_weighted_mean_free_path_300K_nm": 58, "drude_lifetime_300K_fs": 51, "electronic_thermal_conductivity_by_wiedemann_franz_300K_W_per_m_K": 180, "plasma_energy_eV": 4.8, "root_mean_square_fermi_speed_1e6_m_per_s": 0.93, "states_of_both_spins_at_fermi_level_per_eV_per_atom": 0.18, "electron_phonon_coupling_lambda": 0.11, "transport_electron_phonon_coupling": 0.1, "phonon_energy_below_which_half_of_the_transport_coupling_lies_meV": 20, "phonon_energy_below_which_half_of_the_resistivity_at_77K_lies_meV": 18}, "structure": {"cell": {"a": 3.273}, "sites": [["Zr", "1a", 0, 0, 0], ["Os", "1b", 0.5, 0.5, 0.5]], "relaxed_in": "r²SCAN", "starting_structure": "a measured one from the Crystallography Open Database"}, "ground_state": {"method": "r²SCAN", "program": "dft", "energy_above_hull_meV_per_atom": 0, "magnetic_order": "none"}, "notes_on_the_results": {"notes": ["In μΩ cm, the resistivity is 1207 times the transport coupling, λ_tr, over the square of the plasma energy in eV, times 0.94 for how fully 300 K excites the phonons, and times 0.83 for the rest: the current favours the states that scatter least, and the bands change within kT of the Fermi level. The rise with temperature and the value at 77 K are by Ziman's formula, which at 77 K lay 10 to 80% above the full Boltzmann equation in our tests.", "The mean free path isn't scaled to the converged plasma energy, and its convergence with the mesh for the Fermi surface wasn't checked. With an eighth of the points on the mesh for the Fermi surface, the resistivity comes out 1% higher, and the wire's differs by under 1%. The full mesh's density of states is within 3% of the converged one. The phonons' own mesh wasn't refined. At q = (0.5, 0, 0) and q = (0.5, 0.5, 0) in the reciprocal axes of the cell that is given, where a distortion would double the primitive cell, the phonons are merely interpolated, so an instability there could be missed."]}, "run_times": {"this_property": ["r²SCAN single point (2 atoms, 256 k-points): 4 s on 4 vCPUs (AMD EPYC).", "r²SCAN relaxation, 2 runs (2 atoms): 8 s (2,916 k-points, 3 steps) and 11 s (5,488 k-points, 4 steps) on 4 vCPUs (AMD EPYC).", "r²SCAN DFPT electron–phonon coupling with its ground state, Boltzmann resistivity and Eliashberg equations (2 atoms, 1,458 k-points, 54-point q-mesh, 35,152-point fine k- and q-mesh): 3.7 min on 16 vCPUs (AMD EPYC).", "Together these used 61 vCPU-minutes."]}}